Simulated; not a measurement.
{"formula": "Sr2CaTeO6", "space_group": "P2_1/c", "property": "large polarons", "method": {"name": "r²SCAN, by Fröhlich's model and Feynman's solution of it, from the band masses, the Born charges and the vibrations at Γ", "program": "dft", "known_error": "In our tests on six simple semiconductors and halides, the electrons' coupling lay within 20% of the value that follows from measurements in five (listed by Devreese, arXiv:cond-mat/0004497) and was half of it in CuCl (whose measured phonon we took from memory), and holes, edges of d or f bands and compounds of Pb, Bi or Po weren't tested."}, "notes": ["Spin–orbit coupling is left out. Where an edge is made of the levels of Te, other than s levels, it can change that carrier's mass severalfold, and the other values change with the mass.", "Masses are in electron masses, at the polar phonons' energy from each band edge, and α is the Fröhlich coupling. The model leaves out short-range forces, which can trap a carrier whatever its α.", "Here k is in the reciprocal vectors of the cell that is given.", "The remaining notes are on the crystal's structure and ground state.", "The gap in r²SCAN is typically 20 to 30% too narrow, by our tests."], "structure": {"cell": {"a": 5.795, "b": 5.858, "c": 10.037, "beta": 125.04}, "sites": [["Sr", "4e", 0.258, 0.0362, 0.7499], ["Ca", "2a", 0, 0, 0], ["Te", "2d", 0.5, 0, 0.5], ["O", "4e", 0.1958, 0.0226, 0.2723], ["O", "4e", 0.273, 0.6927, 0.0379], ["O", "4e", 0.3551, 0.2342, 0.0435]], "relaxed_in": "r²SCAN", "starting_structure": "a measured one from the Crystallography Open Database"}, "values": {"electron_frohlich_coupling": 2.48, "electron_polaron_binding_meV": 147, "electron_polaron_mass_m_e": 0.9, "hole_frohlich_coupling": null, "hole_polaron_binding_meV": null, "hole_polaron_mass_m_e": null, "mean_longitudinal_polar_phonon_meV": 57}, "ground_state": {"method": "r²SCAN", "program": "dft", "energy_above_hull_meV_per_atom": 0, "magnetic_order": "none"}, "notes_on_the_results": {"notes": ["ε∞ is 3.44 and ε₀ is 13.0, and 1/ε∞ − 1/ε₀, as a mean over directions, is 0.214. The longitudinal polar modes that screen most lie between 23 and 91 meV. One mean stands for them only roughly.", "Electrons, at Γ: the conductivity mass is 0.54, and α uses ⟨√m⟩² = 0.53. Summed over the polar modes, α is 2.48, and with a mean phonon of 57 meV the length √(ħ/2mω) is 11.2 Å. The polaron is bound by 147 meV, and its mass is 0.90.", "Holes, at the zone-boundary point k = (0.5, 0, 0): the conductivity mass is 6.8, and α uses ⟨√m⟩² = 5.2. Summed over the polar modes, α is 7.81, and with a mean phonon of 57 meV the length √(ħ/2mω) is 3.6 Å. The polaron is bound by 536 meV, and its mass is 290. With the band's anisotropy, the coupling adds to the polaron's mass, to first order, as α = 10.35 would in a round band. By direction and band, the masses run from about 1.9 to 14 or more, so one mass stands for them only roughly. The polaron's binding and mass are unsure, since so strongly coupled a carrier may well trap itself and hop, which a large polaron's model doesn't describe. Many carriers would lie further from the edge than the band was followed, so the conductivity mass and the polaron's mass are rough. None of these numbers for the holes counts as a value, since in r²SCAN another valley at the zone-boundary point k = (0.5, 0.5, −0.5), or a flat stretch of the band, lies within 0.05 eV of their edge, and the model leaves that out.", "Each band within 0.12 eV of an edge is calculated out to 0.4 Å⁻¹ from it, and interpolated smoothly between the calculated directions. The conductivity mass is from the carriers' mean squared speed in those bands, by Boltzmann's weights. Their kT is set to two fifths of the phonons' energy, so that a parabolic band's current would be carried at that energy.", "For the coupling and the range of masses, a band is taken as a parabola in each direction, which understates α and the polaron's mass where it flattens further out. Where it doesn't reach the phonons' energy, the parabola is fitted where it comes nearest to that, and is rough. In the coupling, a split-off band counts by its Boltzmann factor at 300 K, or is left out if it's over 0.04 eV away and flat in some direction. A polaron's mass is the conductivity mass times the factor that Feynman's whole solution gives for the ellipsoid that best fits its band."]}, "run_times": {"this_property": ["r²SCAN DFPT Γ-point phonons, permittivity and Born charges with their ground state (20 atoms, 36 k-points, further k-points of its own for the field's response): 39 s on 16 vCPUs (AMD EPYC).", "r²SCAN single point with band energies, 4 runs (20 atoms, 36 k-points): from 7 s (bands at 35 k-points) to 13 s (bands at 105 k-points) on 16 vCPUs (AMD EPYC), summing to 41 s.", "r²SCAN single point with band energies (20 atoms, 36 k-points, bands at 15 k-points): 17 s on 4 vCPUs (AMD EPYC).", "Together these used 22 vCPU-minutes."]}}